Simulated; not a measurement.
{"material": "Ni₂B on ZnO(000-1)", "family": "contacts to zinc oxide and gallium oxide", "design": {"semiconductor": "ZnO", "face": "(000-1)", "contact": "Ni2B"}, "name": "Ni₂B on ZnO(000-1)", "semiconductor": "ZnO", "semiconductor_face": "(000-1)", "contact": "Ni2B", "contact_structure": "relaxed from COD 1511265", "contact_space_group": "I4/mcm", "spin": "none, so any magnetic order is left out", "terminating_element": null, "segregated_element": null, "method": "Periodic cells of alternating semiconductor and contact, each with two interfaces and its own orientation of the contact, which takes the strain. The learned potential PET-MAD chose each cell's endings and arrangement. Our DFT code then relaxed all but the semiconductor's middle in r²SCAN (PAW, 480 eV). A barrier joins r²SCAN's Fermi level to the bulk's HSE06 band edges through the electrostatic potential in that middle, with spin–orbit coupling in the valence edge. It is the named face's, and the interface energy is the mean of that face's and the opposite one's. The interface energy is against the bulk semiconductor and the strained contact, whose strain energy is the learned potential's, at the chemical potentials given, which are in the middle of any range that is left free, and against the pure element for any added atoms. That with no reservoir has each cell at the potentials that favour it least, of those that the two crystals allow. A relaxation has settled once its forces are under 0.12 eV/Å and the next step promises under 0.03 eV, or once they are under 0.35 eV/Å and two steps have gained under 0.03 eV.", "check_against_measurements": {"summary": "This method failed its comparison with measurements on such contacts. Against published electron barriers of 28 contacts on ZnO and β-Ga₂O₃, it was 0.57 eV off (root mean square), and 0.28 eV too low on average. The difference between two contacts was 0.75 eV off, which is worse than the 0.25 eV of predicting none, as it makes barriers vary with the metal far more than measured ones do. Compounds and interface energies are unchecked. That comparison came before the search was made to favour stoichiometric faces, and a rerun of most of its cases was still worse than predicting none. The calculated gaps of ZnO and β-Ga₂O₃ are only 2.50 and 4.19 eV, against a measured 3.35 (as quoted in Allen's thesis, University of Canterbury, 2008) and 4.88 (as quoted by Mock et al., Physical Review B 96, 245205, 2017), so hole barriers are probably too low. So these values are this method's, and aren't known to be a real contact's.", "properties": {}}, "notes": ["on this polar face the barrier is rough, as the potential's slope in the semiconductor's middle is followed in a straight line to the face", "every interface is clean and at 0 K; the search lets the outer 3 to 4 Å of each crystal mix, which for a reactive metal can take up most or all of the contact, as that may be only 11 Å thick", "the search is short and can miss the lowest arrangement, and the barriers have no image lowering or band bending", "the k-mesh is shifted to leave out the zone's centre, so states at a band's very edge aren't sampled; a negative barrier means that the Fermi level lies in the band, and its size is rough", "VASP supplied the band edges' small steps from the k-mesh to the true extrema, and the spin–orbit shift", "in choosing the cells, any more or less O than a stoichiometric face has was priced at whichever end of the semiconductor's range of chemical potentials favours it least", "the search could add or remove outer atoms, so the element that meets the contact needn't be the one that usually ends this face"], "caution": "Some of these results are doubtful; see the notes after them.", "electron_barrier_eV": -0.06, "hole_barrier_eV": 2.56, "hse06_band_gap_eV": 2.5, "interface_energy_J_per_m2": 1.78, "interface_energy_with_no_reservoir_J_per_m2": 1.86, "values_are": "means over the cells", "cells_without_a_result": 0, "barrier_standard_error_eV": 0.16, "barrier_standard_error_is": "from the 0.27 eV by which such a contact's cells usually scatter", "chemical_potentials_against_the_elements_eV": {"Zn": -1.64, "O": -1.64, "Ni": -0.22, "B": -0.43}, "cells": [{"contact_face": "(211)", "contact_strains_percent": [6.4, -2.3], "area_angstrom2": 54.5, "formula": "B29Ni56O54Zn54", "electron_barrier_eV": -0.21, "hole_barrier_eV": 2.71, "interface_energy_J_per_m2": 1.79, "rough_electron_barrier_at_the_opposite_face_eV": 0.28, "k_mesh": [4, 4, 1], "largest_force_eV_per_angstrom": 0.062, "relaxation_settled": true, "thickest_mixed_layer_angstrom": 0.0, "contact_atoms": 85, "contact_atoms_over_3.6_angstrom_from_the_semiconductors": 59, "structure_from_the_learned_potential": {"lattice_angstrom": [[-6.478, 0.0, 0.0], [-1.619, -8.415, 0.0], [-2.734, -2.68, 37.436]], "species": ["B", "B", "Ni", "Ni", "Ni", "Ni", "Ni", "Ni", "Ni", "Ni", "B", "B", "B", "B", "Ni", "Ni", "B", "Ni", "Ni", "B", "Ni", "Ni", "Ni", "Ni", "B", "Zn", "Zn", "Zn", "Zn", "Zn", "O", "O", "O", "O", "O", "O", "Zn", "Zn", "Zn", "Zn", "Zn", "O", "O", "O", "Zn", "O", "Zn", "O", "O", "Zn", "Zn", "Zn", "Zn", "Zn", "Zn", "O", "O", "O", "O", "O", "O", "Zn", "Zn", "Zn", "Zn", "Zn", "Zn", "O", "O", "O", "O", "O", "O", "Zn", "Zn", "Zn", "Zn", "Zn", "Zn", "O", "O", "O", "O", "O", "O", "Zn", "Zn", "Zn", "Zn", "Zn", "Zn", "O", "O", "O", "O", "O", "O", "Zn", "Zn", "Zn", "Zn", "Zn", "Zn", "O", "O", "O", "O", "O", "O", "Zn", "Zn", "Zn", "Zn", "Zn", "Zn", "O", "O", "O", "O", "O", "O", "Zn", "Zn", "Zn", "Zn", "Zn", "Zn", "O", "O", "O", "O", "O", "O", "B", "B", "Ni", "Ni", "Ni", "Ni", "Ni", "Ni", "Ni", "Ni", "B", "B", "B", "B", "Ni", "Ni", "Ni", "Ni", "Ni", "Ni", "Ni", "Ni", "B", "B", "B", "B", "Ni", "Ni", "Ni", "Ni", "Ni", "Ni", "Ni", "Ni", "B", "B", "B", "B", "Ni", "Ni", "Ni", "Ni", "Ni", "Ni", "Ni", "Ni", "B", "B", "B", "B", "Ni", "Ni", "Ni", "Ni", "Ni", "Ni", "Ni", "Ni", "B", "B"], "cartesian_positions_angstrom": [[-3.817, -3.02, -15.486], [-4.681, -7.266, -15.488], [-1.381, -5.561, -15.318], [-0.587, -1.341, -15.318], [-5.739, -3.655, -15.026], [-6.655, -7.92, -14.982], [-3.113, -0.961, -14.893], [-3.835, -5.155, -14.789], [-1.924, -3.254, -14.76], [-2.741, -7.497, -14.663], [-5.943, -5.867, -14.511], [-5.179, -1.609, -14.474], [-6.987, -4.554, -13.705], [-6.366, -0.334, -13.553], [-4.797, -7.119, -13.443], [-4.0, -2.868, -13.333], [-3.078, -6.187, -13.142], [-7.455, -6.647, -13.07], [-6.607, -2.497, -13.074], [-2.136, -2.455, -12.916], [-4.546, -0.591, -12.778], [-1.752, -0.58, -12.786], [-5.314, -4.879, -12.799], [-2.18, -4.51, -12.751], [-3.242, -1.664, -11.663], [-5.086, -2.925, -11.019], [-4.84, -7.906, -11.0], [-6.432, 0.006, -10.914], [-3.234, -5.586, -10.818], [-6.611, -5.644, -10.816], [-1.652, -4.666, -10.01], [-3.221, -1.996, -10.302], [-4.919, -4.707, -10.156], [-3.174, -7.437, -10.103], [-6.498, -7.46, -10.058], [-6.424, -1.821, -10.052], [-1.382, -2.905, -10.77], [-4.87, -4.676, -8.154], [-3.22, -7.478, -8.134], [-6.48, -7.47, -8.095], [-6.456, -1.843, -8.088], [-1.627, -2.775, -7.533], [-6.47, -5.598, -7.487], [-3.266, -5.611, -7.503], [-3.239, -1.858, -8.147], [-4.848, -8.427, -7.546], [-1.631, -4.678, -8.039], [-4.83, -2.804, -7.541], [-1.616, -8.398, -7.478], [-6.474, -5.605, -5.506], [-4.85, -2.803, -5.539], [-3.235, -0.0, -5.543], [-3.249, -5.61, -5.518], [-1.622, -2.795, -5.53], [0.0, 0.006, -5.502], [-1.625, -4.667, -4.917], [-6.472, -1.874, -4.919], [-6.467, -7.478, -4.912], [-4.858, -4.662, -4.908], [-3.239, -1.864, -4.918], [-3.245, -7.478, -4.909], [-1.619, -4.675, -2.929], [-6.478, -1.87, -2.929], [-6.478, -7.48, -2.929], [-4.858, -4.675, -2.929], [-3.239, -1.87, -2.929], [-3.239, -7.48, -2.929], [-6.478, -5.61, -2.296], [-4.858, -2.805, -2.296], [-3.239, 0.0, -2.296], [-3.239, -5.61, -2.296], [-1.619, -2.805, -2.296], [0.0, 0.0, -2.296], [-6.478, -5.61, -0.316], [-4.858, -2.805, -0.316], [-3.239, 0.0, -0.316], [-3.239, -5.61, -0.316], [-1.619, -2.805, -0.316], [0.0, 0.0, -0.316], [-1.619, -4.675, 0.316], [-6.478, -1.87, 0.316], [-6.478, -7.48, 0.316], [-4.858, -4.675, 0.316], [-3.239, -1.87, 0.316], [-3.239, -7.48, 0.316], [-1.619, -4.675, 2.296], [-6.478, -1.87, 2.296], [-6.478, -7.48, 2.296], [-4.858, -4.675, 2.296], [-3.239, -1.87, 2.296], [-3.239, -7.48, 2.296], [-6.478, -5.61, 2.929], [-4.858, -2.805, 2.929], [-3.239, 0.0, 2.929], [-3.239, -5.61, 2.929], [-1.619, -2.805, 2.929], [0.0, 0.0, 2.929], [-6.472, -5.613, 4.892], [-4.867, -2.805, 4.891], [-3.242, -0.008, 4.893], [-3.224, -5.619, 4.902], [-1.63, -2.812, 4.89], [-0.009, 0.001, 4.898], [-1.606, -4.673, 5.554], [-6.49, -1.874, 5.541], [-6.478, -7.484, 5.544], [-4.85, -4.675, 5.526], [-3.246, -1.876, 5.556], [-3.25, -7.489, 5.561], [-4.832, -4.684, 7.478], [-6.523, -1.878, 7.49], [-6.472, -7.47, 7.497], [-3.262, -1.9, 7.508], [-1.56, -4.665, 7.517], [-3.273, -7.5, 7.527], [-1.622, -8.42, 8.13], [-3.202, -5.609, 8.098], [-4.902, -2.81, 8.161], [-6.428, -5.613, 8.172], [-1.65, -2.794, 8.228], [-3.269, -0.048, 8.209], [-7.991, -8.428, 10.059], [-3.079, -5.475, 10.036], [-5.056, -2.901, 10.09], [-6.287, -5.597, 10.161], [-3.402, -0.095, 10.153], [-1.603, -2.789, 10.201], [-3.303, -7.437, 10.473], [-1.46, -4.659, 10.684], [-6.488, -7.434, 10.772], [-4.662, -4.675, 10.761], [-6.523, -1.808, 10.848], [-3.405, -2.02, 10.904], [-3.331, -7.7, 11.812], [-3.587, -2.284, 12.302], [-1.148, -4.782, 12.573], [-0.419, -0.606, 12.635], [-4.003, -4.433, 12.645], [-6.587, -7.263, 12.726], [-5.754, -2.809, 12.799], [-2.993, -0.277, 12.917], [-2.543, -6.665, 13.246], [-1.775, -2.488, 13.292], [-4.98, -0.845, 13.361], [-5.82, -5.013, 13.366], [-7.823, -7.993, 14.248], [-7.047, -3.803, 14.253], [-4.617, -6.307, 14.384], [-3.816, -2.134, 14.393], [-2.634, -4.528, 14.662], [-7.15, -5.929, 14.698], [-6.361, -1.713, 14.806], [-1.715, -0.224, 14.815], [-5.92, -8.232, 15.064], [-5.133, -4.018, 15.051], [-1.885, -2.344, 15.286], [-2.727, -6.566, 15.294], [-3.101, -1.099, 16.194], [-3.941, -5.31, 16.162], [-7.132, -3.654, 16.34], [-7.915, -7.841, 16.355], [-3.203, -3.253, 16.626], [-4.035, -7.419, 16.687], [-5.044, -1.78, 16.705], [-5.905, -5.993, 16.68], [-1.158, -1.36, 17.02], [-1.986, -5.564, 16.981], [-5.197, -3.914, 17.147], [-5.997, -8.122, 17.162], [-6.42, -2.636, 18.116], [-7.24, -6.827, 18.121], [-3.968, -5.171, 18.27], [-3.152, -0.961, 18.296], [-6.539, -4.751, 18.586], [-5.719, -0.55, 18.604], [-1.928, -3.31, 18.608], [-2.723, -7.521, 18.617], [-4.498, -2.894, 18.918], [-5.308, -7.093, 18.918], [-2.032, -5.437, 19.084], [-1.225, -1.232, 19.097], [-3.26, -4.157, 20.031], [-2.459, 0.059, 20.046], [-7.275, -6.713, 20.222], [-6.484, -2.513, 20.215], [-3.379, -6.275, 20.507], [-2.594, -2.066, 20.51], [-5.238, -4.8, 20.532], [-4.454, -0.594, 20.584], [-1.325, -4.422, 20.853], [-0.508, -0.222, 20.85], [-5.365, -6.996, 21.002], [-4.568, -2.763, 21.018]]}, "structure_relaxed_in_r2scan": {"lattice_angstrom": [[-6.478, 0.0, 0.0], [-1.619, -8.415, 0.0], [-2.759, -2.714, 37.431]], "species": ["B", "B", "Ni", "Ni", "Ni", "Ni", "Ni", "Ni", "Ni", "Ni", "B", "B", "B", "B", "Ni", "Ni", "B", "Ni", "Ni", "B", "Ni", "Ni", "Ni", "Ni", "B", "Zn", "Zn", "Zn", "Zn", "Zn", "O", "O", "O", "O", "O", "O", "Zn", "Zn", "Zn", "Zn", "Zn", "O", "O", "O", "Zn", "O", "Zn", "O", "O", "Zn", "Zn", "Zn", "Zn", "Zn", "Zn", "O", "O", "O", "O", "O", "O", "Zn", "Zn", "Zn", "Zn", "Zn", "Zn", "O", "O", "O", "O", "O", "O", "Zn", "Zn", "Zn", "Zn", "Zn", "Zn", "O", "O", "O", "O", "O", "O", "Zn", "Zn", "Zn", "Zn", "Zn", "Zn", "O", "O", "O", "O", "O", "O", "Zn", "Zn", "Zn", "Zn", "Zn", "Zn", "O", "O", "O", "O", "O", "O", "Zn", "Zn", "Zn", "Zn", "Zn", "Zn", "O", "O", "O", "O", "O", "O", "Zn", "Zn", "Zn", "Zn", "Zn", "Zn", "O", "O", "O", "O", "O", "O", "B", "B", "Ni", "Ni", "Ni", "Ni", "Ni", "Ni", "Ni", "Ni", "B", "B", "B", "B", "Ni", "Ni", "Ni", "Ni", "Ni", "Ni", "Ni", "Ni", "B", "B", "B", "B", "Ni", "Ni", "Ni", "Ni", "Ni", "Ni", "Ni", "Ni", "B", "B", "B", "B", "Ni", "Ni", "Ni", "Ni", "Ni", "Ni", "Ni", "Ni", "B", "B", "B", "B", "Ni", "Ni", "Ni", "Ni", "Ni", "Ni", "Ni", "Ni", "B", "B"], "cartesian_positions_angstrom": [[-3.834, -3.004, -15.477], [-4.678, -7.251, -15.496], [-1.38, -5.543, -15.314], [-0.59, -1.328, -15.311], [-5.769, -3.653, -15.016], [-6.678, -7.912, -14.974], [-3.118, -0.94, -14.894], [-3.853, -5.146, -14.838], [-1.925, -3.243, -14.764], [-2.75, -7.493, -14.649], [-5.939, -5.837, -14.514], [-5.176, -1.598, -14.466], [-6.987, -4.568, -13.648], [-6.375, -0.324, -13.544], [-4.842, -7.136, -13.464], [-4.009, -2.852, -13.33], [-3.137, -6.199, -13.149], [-7.463, -6.615, -13.071], [-6.613, -2.492, -13.067], [-2.142, -2.473, -12.923], [-4.555, -0.588, -12.771], [-1.764, -0.594, -12.786], [-5.245, -4.874, -12.826], [-2.251, -4.53, -12.802], [-3.245, -1.686, -11.674], [-5.09, -2.966, -11.028], [-4.83, -7.902, -11.022], [-6.422, 0.0, -10.944], [-3.194, -5.563, -10.813], [-6.572, -5.652, -10.858], [-1.598, -4.675, -9.999], [-3.226, -2.02, -10.316], [-4.898, -4.726, -10.129], [-3.166, -7.432, -10.121], [-6.486, -7.468, -10.067], [-6.419, -1.836, -10.069], [-1.364, -2.936, -10.817], [-4.868, -4.681, -8.159], [-3.217, -7.477, -8.16], [-6.479, -7.469, -8.119], [-6.455, -1.848, -8.117], [-1.631, -2.77, -7.53], [-6.465, -5.606, -7.467], [-3.258, -5.614, -7.493], [-3.238, -1.861, -8.198], [-4.844, -8.434, -7.55], [-1.62, -4.679, -8.048], [-4.824, -2.801, -7.538], [-1.614, -8.403, -7.48], [-6.47, -5.606, -5.503], [-4.846, -2.8, -5.552], [-3.232, -0.003, -5.562], [-3.246, -5.61, -5.524], [-1.622, -2.79, -5.542], [0.002, 0.005, -5.515], [-1.623, -4.664, -4.906], [-6.47, -1.876, -4.909], [-6.464, -7.484, -4.901], [-4.854, -4.659, -4.896], [-3.237, -1.862, -4.905], [-3.244, -7.481, -4.9], [-1.619, -4.675, -2.929], [-6.478, -1.87, -2.929], [-6.478, -7.48, -2.929], [-4.858, -4.675, -2.929], [-3.239, -1.87, -2.929], [-3.239, -7.48, -2.929], [-6.478, -5.61, -2.296], [-4.858, -2.805, -2.296], [-3.239, 0.0, -2.296], [-3.239, -5.61, -2.296], [-1.619, -2.805, -2.296], [0.0, 0.0, -2.296], [-6.478, -5.61, -0.316], [-4.858, -2.805, -0.316], [-3.239, 0.0, -0.316], [-3.239, -5.61, -0.316], [-1.619, -2.805, -0.316], [0.0, 0.0, -0.316], [-1.619, -4.675, 0.316], [-6.478, -1.87, 0.316], [-6.478, -7.48, 0.316], [-4.858, -4.675, 0.316], [-3.239, -1.87, 0.316], [-3.239, -7.48, 0.316], [-1.619, -4.675, 2.296], [-6.478, -1.87, 2.296], [-6.478, -7.48, 2.296], [-4.858, -4.675, 2.296], [-3.239, -1.87, 2.296], [-3.239, -7.48, 2.296], [-6.478, -5.61, 2.929], [-4.858, -2.805, 2.929], [-3.239, 0.0, 2.929], [-3.239, -5.61, 2.929], [-1.619, -2.805, 2.929], [0.0, 0.0, 2.929], [-6.467, -5.61, 4.897], [-4.87, -2.8, 4.898], [-3.241, -0.004, 4.896], [-3.221, -5.614, 4.907], [-1.628, -2.807, 4.896], [-0.005, 0.003, 4.906], [-1.603, -4.671, 5.541], [-6.49, -1.87, 5.538], [-6.475, -7.48, 5.536], [-4.846, -4.672, 5.516], [-3.246, -1.873, 5.542], [-3.25, -7.487, 5.547], [-4.821, -4.674, 7.48], [-6.524, -1.871, 7.505], [-6.462, -7.464, 7.503], [-3.266, -1.894, 7.506], [-1.555, -4.663, 7.515], [-3.273, -7.498, 7.523], [-1.617, -8.403, 8.102], [-3.194, -5.609, 8.082], [-4.899, -2.806, 8.139], [-6.42, -5.604, 8.15], [-1.657, -2.797, 8.198], [-3.262, -0.044, 8.204], [-7.982, -8.397, 10.045], [-3.082, -5.473, 10.032], [-5.068, -2.88, 10.09], [-6.28, -5.573, 10.154], [-3.39, -0.09, 10.166], [-1.633, -2.781, 10.194], [-3.295, -7.435, 10.485], [-1.461, -4.655, 10.672], [-6.479, -7.406, 10.733], [-4.66, -4.656, 10.735], [-6.547, -1.785, 10.73], [-3.416, -2.013, 10.881], [-3.308, -7.688, 11.83], [-3.557, -2.23, 12.301], [-1.112, -4.762, 12.569], [-0.408, -0.595, 12.642], [-3.992, -4.428, 12.666], [-6.587, -7.291, 12.742], [-5.724, -2.83, 12.874], [-2.989, -0.276, 12.919], [-2.542, -6.659, 13.265], [-1.76, -2.481, 13.291], [-4.974, -0.868, 13.367], [-5.808, -4.988, 13.408], [-7.81, -8.005, 14.271], [-7.056, -3.803, 14.281], [-4.623, -6.297, 14.395], [-3.785, -2.12, 14.428], [-2.622, -4.51, 14.673], [-7.159, -5.933, 14.699], [-6.354, -1.681, 14.819], [-1.714, -0.209, 14.824], [-5.919, -8.231, 15.072], [-5.125, -4.017, 15.085], [-1.868, -2.363, 15.299], [-2.714, -6.55, 15.314], [-3.097, -1.09, 16.203], [-3.933, -5.297, 16.177], [-7.122, -3.651, 16.362], [-7.918, -7.841, 16.366], [-3.203, -3.258, 16.65], [-4.031, -7.409, 16.69], [-5.04, -1.785, 16.709], [-5.911, -6.002, 16.687], [-1.168, -1.362, 17.03], [-1.99, -5.563, 16.995], [-5.195, -3.924, 17.169], [-6.0, -8.132, 17.172], [-6.423, -2.627, 18.117], [-7.244, -6.82, 18.124], [-3.97, -5.174, 18.279], [-3.156, -0.961, 18.299], [-6.548, -4.758, 18.584], [-5.726, -0.551, 18.593], [-1.928, -3.322, 18.62], [-2.733, -7.541, 18.634], [-4.511, -2.897, 18.922], [-5.32, -7.097, 18.92], [-2.039, -5.453, 19.095], [-1.234, -1.25, 19.108], [-3.284, -4.152, 20.042], [-2.481, 0.054, 20.051], [-7.296, -6.722, 20.226], [-6.499, -2.524, 20.213], [-3.406, -6.278, 20.496], [-2.608, -2.078, 20.503], [-5.271, -4.827, 20.54], [-4.472, -0.628, 20.573], [-1.352, -4.433, 20.859], [-0.532, -0.238, 20.848], [-5.387, -7.022, 21.006], [-4.586, -2.792, 21.024]]}}, {"contact_face": "(112)", "contact_strains_percent": [6.5, 5.2], "area_angstrom2": 63.6, "formula": "B30Ni54O63Zn63", "electron_barrier_eV": 0.05, "hole_barrier_eV": 2.45, "interface_energy_J_per_m2": 1.61, "rough_electron_barrier_at_the_opposite_face_eV": -0.04, "k_mesh": [4, 4, 1], "largest_force_eV_per_angstrom": 0.059, "relaxation_settled": true, "thickest_mixed_layer_angstrom": 1.4, "contact_atoms": 84, "contact_atoms_over_3.6_angstrom_from_the_semiconductors": 50, "structure_from_the_learned_potential": {"lattice_angstrom": [[6.478, 5.61, 0.0], [-8.097, 2.805, 0.0], [4.781, 0.236, 35.838]], "species": ["Ni", "Ni", "Ni", "B", "B", "B", "B", "Ni", "Ni", "Ni", "Ni", "Ni", "B", "B", "B", "Ni", "B", "Ni", "Ni", "Ni", "B", "Ni", "Ni", "Ni", "Ni", "Zn", "Zn", "Zn", "Zn", "Zn", "O", "O", "B", "O", "O", "O", "O", "O", "Zn", "Zn", "Zn", "Zn", "Zn", "Zn", "O", "O", "O", "Zn", "O", "O", "O", "O", "Zn", "Zn", "Zn", "Zn", "Zn", "Zn", "Zn", "Zn", "Zn", "O", "O", "O", "O", "O", "O", "O", "Zn", "Zn", "Zn", "Zn", "Zn", "Zn", "Zn", "O", "O", "O", "O", "O", "O", "O", "Zn", "Zn", "Zn", "Zn", "Zn", "Zn", "Zn", "O", "O", "O", "O", "O", "O", "O", "Zn", "Zn", "Zn", "Zn", "Zn", "Zn", "Zn", "O", "O", "O", "O", "O", "O", "O", "Zn", "Zn", "Zn", "Zn", "Zn", "Zn", "Zn", "O", "O", "O", "O", "O", "O", "O", "Zn", "Zn", "Zn", "Zn", "Zn", "Zn", "Zn", "O", "O", "O", "O", "O", "O", "O", "Zn", "Zn", "Zn", "Zn", "Zn", "Zn", "O", "O", "O", "O", "O", "O", "O", "Zn", "B", "B", "Ni", "Ni", "B", "Ni", "Ni", "Ni", "Ni", "Ni", "B", "Ni", "Ni", "B", "B", "Ni", "B", "B", "Ni", "Ni", "Ni", "Ni", "B", "B", "B", "B", "Ni", "Ni", "Ni", "Ni", "Ni", "Ni", "Ni", "Ni", "B", "B", "B", "B", "Ni", "Ni", "Ni", "Ni", "Ni", "Ni", "Ni", "Ni", "B", "B", "B", "B", "Ni", "Ni", "Ni", "Ni", "Ni", "Ni", "Ni", "Ni"], "cartesian_positions_angstrom": [[-3.879, 5.32, -15.095], [-0.652, 1.492, -15.038], [-4.697, 2.934, -15.028], [-1.644, 5.093, -15.048], [-2.866, 1.701, -15.018], [-6.907, 3.052, -14.974], [2.381, 3.743, -14.964], [0.166, 3.852, -14.924], [-2.095, 7.208, -14.569], [2.018, 5.942, -14.493], [1.478, 2.069, -13.624], [-2.096, 3.343, -13.698], [1.462, 4.356, -13.362], [-2.687, 5.504, -13.434], [0.04, 0.402, -13.398], [-0.583, 5.516, -13.372], [-3.939, 2.092, -13.307], [-6.184, 2.257, -13.181], [-2.166, 0.809, -13.281], [3.505, 3.968, -13.241], [-0.531, 2.179, -13.131], [-4.263, 4.177, -13.018], [-2.148, 7.194, -12.272], [1.929, 6.053, -12.199], [0.205, 3.605, -12.027], [2.446, 2.577, -11.364], [-2.012, 2.422, -11.312], [-2.873, 5.062, -11.209], [4.053, 5.221, -11.074], [-4.834, 2.797, -11.066], [-1.942, 6.47, -10.214], [1.588, 6.14, -10.031], [1.569, 4.739, -10.037], [0.362, 4.08, -10.058], [-3.187, 3.464, -10.135], [2.783, 4.06, -9.94], [-6.208, 3.842, -10.104], [-1.39, 0.983, -10.109], [0.299, 0.857, -11.183], [-0.227, 6.299, -11.095], [-3.224, 3.707, -8.18], [-1.58, 0.944, -8.164], [-6.465, 3.768, -8.159], [3.231, 3.737, -7.96], [-8.063, 2.789, -7.55], [-0.043, 5.644, -7.532], [-3.248, 5.578, -7.55], [-0.028, 3.747, -8.075], [-4.85, 2.824, -7.513], [-1.61, 2.805, -7.515], [3.278, 5.639, -7.48], [1.589, 2.812, -7.472], [1.629, 6.563, -7.954], [-1.668, 6.556, -8.236], [-4.858, 2.823, -5.514], [-3.228, 5.598, -5.538], [-1.621, 2.803, -5.524], [-0.024, 5.624, -5.525], [0.008, -0.006, -5.562], [1.603, 2.8, -5.487], [3.26, 5.621, -5.482], [-6.482, 3.735, -4.911], [3.246, 3.735, -4.926], [-3.234, 3.741, -4.914], [-1.635, 6.552, -4.917], [-1.594, 0.94, -4.913], [-0.01, 3.757, -4.915], [1.614, 6.548, -4.928], [-6.478, 3.74, -2.929], [3.239, 3.74, -2.929], [-3.239, 3.74, -2.929], [-1.619, 6.545, -2.929], [-1.619, 0.935, -2.929], [0.0, 3.74, -2.929], [1.619, 6.545, -2.929], [-4.858, 2.805, -2.296], [-3.239, 5.61, -2.296], [-1.619, 2.805, -2.296], [0.0, 5.61, -2.296], [0.0, 0.0, -2.296], [1.619, 2.805, -2.296], [3.239, 5.61, -2.296], [-4.858, 2.805, -0.316], [-3.239, 5.61, -0.316], [-1.619, 2.805, -0.316], [0.0, 5.61, -0.316], [0.0, 0.0, -0.316], [1.619, 2.805, -0.316], [3.239, 5.61, -0.316], [-6.478, 3.74, 0.316], [3.239, 3.74, 0.316], [-3.239, 3.74, 0.316], [-1.619, 6.545, 0.316], [-1.619, 0.935, 0.316], [0.0, 3.74, 0.316], [1.619, 6.545, 0.316], [-6.478, 3.74, 2.296], [3.239, 3.74, 2.296], [-3.239, 3.74, 2.296], [-1.619, 6.545, 2.296], [-1.619, 0.935, 2.296], [0.0, 3.74, 2.296], [1.619, 6.545, 2.296], [-4.858, 2.805, 2.929], [-3.239, 5.61, 2.929], [-1.619, 2.805, 2.929], [0.0, 5.61, 2.929], [0.0, 0.0, 2.929], [1.619, 2.805, 2.929], [3.239, 5.61, 2.929], [-4.846, 2.802, 4.898], [-3.242, 5.59, 4.91], [-1.633, 2.798, 4.889], [-0.005, 5.606, 4.898], [-0.009, -0.001, 4.901], [1.621, 2.81, 4.898], [3.245, 5.608, 4.893], [-6.473, 3.737, 5.522], [3.236, 3.748, 5.526], [-3.232, 3.717, 5.576], [-1.617, 6.546, 5.516], [-1.626, 0.943, 5.578], [-0.016, 3.728, 5.541], [1.622, 6.538, 5.537], [-0.042, 3.699, 7.486], [1.634, 6.517, 7.484], [-6.47, 3.721, 7.471], [3.306, 3.728, 7.498], [-1.698, 6.52, 7.489], [-1.646, 0.956, 7.534], [-3.204, 3.776, 7.562], [-3.246, 5.595, 8.107], [-0.006, 0.001, 8.094], [1.614, 2.816, 8.076], [-0.006, 5.589, 8.091], [-4.84, 2.78, 8.15], [3.225, 5.61, 8.218], [-1.606, 2.799, 8.349], [-0.191, 5.561, 9.972], [1.839, 2.771, 9.968], [6.402, 5.567, 10.028], [-4.904, 2.826, 10.056], [3.295, 5.491, 10.16], [-1.552, 2.647, 10.3], [-6.524, 3.752, 10.555], [-1.632, 6.54, 10.741], [1.536, 6.474, 10.762], [-1.626, 0.802, 10.893], [3.234, 3.694, 10.881], [0.138, 3.79, 10.9], [-3.289, 3.154, 11.188], [-3.187, 5.828, 11.74], [1.17, 6.68, 12.059], [0.583, 3.945, 12.225], [-0.83, 7.213, 12.396], [1.157, 1.331, 12.375], [-3.633, 2.967, 12.479], [4.809, 5.805, 12.77], [2.576, 3.544, 12.729], [-1.136, 4.849, 13.004], [-5.333, 2.507, 13.41], [1.202, 5.482, 13.646], [-1.07, 1.562, 13.915], [-3.631, 4.337, 13.897], [0.349, 3.009, 13.947], [-5.862, 4.585, 13.942], [3.307, 5.076, 13.906], [-2.81, 6.615, 14.032], [-1.794, 3.299, 14.085], [-0.752, 6.56, 14.184], [-3.158, 1.74, 14.149], [-7.572, 3.153, 14.472], [2.754, 3.466, 15.074], [-1.319, 4.927, 15.305], [2.38, 5.643, 15.517], [-1.734, 7.099, 15.734], [1.155, 2.101, 15.727], [-2.933, 3.552, 15.72], [-5.166, 3.666, 15.672], [-1.085, 2.308, 15.778], [4.592, 5.587, 15.479], [0.588, 6.861, 15.651], [-3.371, 5.659, 16.278], [0.78, 4.255, 16.209], [-7.622, 3.231, 16.853], [-3.575, 1.786, 16.65], [0.101, 2.583, 17.424], [-3.983, 3.947, 17.385], [-2.798, 7.442, 17.36], [1.277, 5.962, 17.36], [-0.981, 6.178, 17.441], [3.15, 4.747, 17.291], [2.304, 2.44, 17.409], [-1.795, 3.854, 17.474], [-5.566, 2.469, 17.891], [-1.591, 1.111, 17.911], [-3.484, 5.716, 18.617], [0.539, 4.339, 18.56], [4.239, 5.016, 19.108], [0.16, 6.489, 19.105], [-5.106, 4.254, 19.075], [-1.084, 2.871, 19.123], [-3.287, 2.983, 19.093], [0.791, 1.618, 19.096], [-1.69, 7.72, 19.147], [2.463, 6.257, 19.028], [-1.462, 5.021, 19.791], [2.562, 3.623, 19.695], [-5.785, 2.596, 20.243], [-1.7, 1.203, 20.256]]}, "structure_relaxed_in_r2scan": {"lattice_angstrom": [[6.478, 5.61, 0.0], [-8.097, 2.805, 0.0], [4.764, 0.229, 35.837]], "species": ["Ni", "Ni", "Ni", "B", "B", "B", "B", "Ni", "Ni", "Ni", "Ni", "Ni", "B", "B", "B", "Ni", "B", "Ni", "Ni", "Ni", "B", "Ni", "Ni", "Ni", "Ni", "Zn", "Zn", "Zn", "Zn", "Zn", "O", "O", "B", "O", "O", "O", "O", "O", "Zn", "Zn", "Zn", "Zn", "Zn", "Zn", "O", "O", "O", "Zn", "O", "O", "O", "O", "Zn", "Zn", "Zn", "Zn", "Zn", "Zn", "Zn", "Zn", "Zn", "O", "O", "O", "O", "O", "O", "O", "Zn", "Zn", "Zn", "Zn", "Zn", "Zn", "Zn", "O", "O", "O", "O", "O", "O", "O", "Zn", "Zn", "Zn", "Zn", "Zn", "Zn", "Zn", "O", "O", "O", "O", "O", "O", "O", "Zn", "Zn", "Zn", "Zn", "Zn", "Zn", "Zn", "O", "O", "O", "O", "O", "O", "O", "Zn", "Zn", "Zn", "Zn", "Zn", "Zn", "Zn", "O", "O", "O", "O", "O", "O", "O", "Zn", "Zn", "Zn", "Zn", "Zn", "Zn", "Zn", "O", "O", "O", "O", "O", "O", "O", "Zn", "Zn", "Zn", "Zn", "Zn", "Zn", "O", "O", "O", "O", "O", "O", "O", "Zn", "B", "B", "Ni", "Ni", "B", "Ni", "Ni", "Ni", "Ni", "Ni", "B", "Ni", "Ni", "B", "B", "Ni", "B", "B", "Ni", "Ni", "Ni", "Ni", "B", "B", "B", "B", "Ni", "Ni", "Ni", "Ni", "Ni", "Ni", "Ni", "Ni", "B", "B", "B", "B", "Ni", "Ni", "Ni", "Ni", "Ni", "Ni", "Ni", "Ni", "B", "B", "B", "B", "Ni", "Ni", "Ni", "Ni", "Ni", "Ni", "Ni", "Ni"], "cartesian_positions_angstrom": [[-3.885, 5.334, -15.097], [-0.666, 1.497, -15.045], [-4.694, 2.938, -15.032], [-1.653, 5.118, -15.045], [-2.87, 1.705, -15.015], [-6.904, 3.052, -14.972], [2.372, 3.774, -14.957], [0.161, 3.883, -14.922], [-2.102, 7.216, -14.59], [2.021, 5.95, -14.523], [1.488, 2.096, -13.661], [-2.089, 3.335, -13.696], [1.473, 4.362, -13.378], [-2.691, 5.52, -13.452], [0.068, 0.421, -13.432], [-0.603, 5.534, -13.349], [-3.937, 2.085, -13.32], [-6.17, 2.253, -13.182], [-2.174, 0.809, -13.272], [3.51, 3.993, -13.236], [-0.518, 2.148, -13.125], [-4.257, 4.194, -13.026], [-2.152, 7.241, -12.302], [1.909, 6.045, -12.235], [0.208, 3.612, -12.055], [2.457, 2.572, -11.392], [-2.01, 2.423, -11.331], [-2.819, 5.064, -11.248], [4.04, 5.222, -11.089], [-4.832, 2.788, -11.103], [-1.904, 6.419, -10.177], [1.534, 6.101, -9.981], [1.553, 4.708, -10.034], [0.377, 4.002, -10.053], [-3.194, 3.463, -10.158], [2.794, 4.056, -9.957], [-6.215, 3.827, -10.127], [-1.407, 0.973, -10.113], [0.286, 0.914, -11.224], [-0.218, 6.378, -11.109], [-3.227, 3.706, -8.214], [-1.58, 0.937, -8.18], [-6.466, 3.764, -8.19], [3.233, 3.73, -7.99], [-8.061, 2.785, -7.545], [-0.045, 5.626, -7.505], [-3.254, 5.57, -7.541], [-0.038, 3.736, -8.095], [-4.851, 2.816, -7.513], [-1.618, 2.799, -7.511], [3.279, 5.631, -7.474], [1.588, 2.803, -7.469], [1.623, 6.556, -7.976], [-1.66, 6.547, -8.239], [-4.858, 2.82, -5.529], [-3.23, 5.595, -5.549], [-1.621, 2.801, -5.534], [-0.023, 5.618, -5.525], [0.009, -0.008, -5.571], [1.604, 2.798, -5.498], [3.259, 5.618, -5.492], [-6.481, 3.73, -4.902], [3.244, 3.732, -4.913], [-3.236, 3.736, -4.905], [-1.637, 6.55, -4.906], [-1.595, 0.937, -4.903], [-0.011, 3.75, -4.902], [1.616, 6.546, -4.916], [-6.478, 3.74, -2.929], [3.239, 3.74, -2.929], [-3.239, 3.74, -2.929], [-1.619, 6.545, -2.929], [-1.619, 0.935, -2.929], [0.0, 3.74, -2.929], [1.619, 6.545, -2.929], [-4.858, 2.805, -2.296], [-3.239, 5.61, -2.296], [-1.619, 2.805, -2.296], [0.0, 5.61, -2.296], [0.0, 0.0, -2.296], [1.619, 2.805, -2.296], [3.239, 5.61, -2.296], [-4.858, 2.805, -0.316], [-3.239, 5.61, -0.316], [-1.619, 2.805, -0.316], [0.0, 5.61, -0.316], [0.0, 0.0, -0.316], [1.619, 2.805, -0.316], [3.239, 5.61, -0.316], [-6.478, 3.74, 0.316], [3.239, 3.74, 0.316], [-3.239, 3.74, 0.316], [-1.619, 6.545, 0.316], [-1.619, 0.935, 0.316], [0.0, 3.74, 0.316], [1.619, 6.545, 0.316], [-6.478, 3.74, 2.296], [3.239, 3.74, 2.296], [-3.239, 3.74, 2.296], [-1.619, 6.545, 2.296], [-1.619, 0.935, 2.296], [0.0, 3.74, 2.296], [1.619, 6.545, 2.296], [-4.858, 2.805, 2.929], [-3.239, 5.61, 2.929], [-1.619, 2.805, 2.929], [0.0, 5.61, 2.929], [0.0, 0.0, 2.929], [1.619, 2.805, 2.929], [3.239, 5.61, 2.929], [-4.846, 2.804, 4.905], [-3.24, 5.59, 4.922], [-1.633, 2.798, 4.893], [-0.003, 5.606, 4.904], [-0.008, 0.003, 4.911], [1.623, 2.808, 4.907], [3.248, 5.611, 4.899], [-6.47, 3.736, 5.523], [3.237, 3.751, 5.516], [-3.23, 3.715, 5.571], [-1.615, 6.546, 5.506], [-1.626, 0.945, 5.577], [-0.016, 3.727, 5.534], [1.623, 6.539, 5.534], [-0.042, 3.7, 7.489], [1.638, 6.525, 7.491], [-6.461, 3.723, 7.489], [3.305, 3.74, 7.503], [-1.688, 6.524, 7.492], [-1.644, 0.962, 7.548], [-3.2, 3.767, 7.574], [-3.244, 5.596, 8.074], [-0.005, 0.002, 8.082], [1.619, 2.821, 8.058], [-0.001, 5.59, 8.078], [-4.834, 2.781, 8.161], [3.227, 5.614, 8.217], [-1.599, 2.802, 8.362], [-0.174, 5.547, 9.967], [1.829, 2.791, 9.963], [6.408, 5.554, 10.031], [-4.898, 2.828, 10.084], [3.285, 5.504, 10.177], [-1.545, 2.652, 10.329], [-6.527, 3.766, 10.515], [-1.624, 6.528, 10.702], [1.526, 6.482, 10.758], [-1.617, 0.795, 10.884], [3.239, 3.699, 10.859], [0.155, 3.783, 10.888], [-3.283, 3.171, 11.205], [-3.182, 5.844, 11.726], [1.125, 6.67, 12.063], [0.576, 3.939, 12.232], [-0.843, 7.189, 12.412], [1.208, 1.298, 12.36], [-3.62, 2.963, 12.508], [4.843, 5.802, 12.78], [2.59, 3.514, 12.743], [-1.129, 4.836, 13.011], [-5.337, 2.511, 13.393], [1.21, 5.476, 13.645], [-1.111, 1.57, 13.946], [-3.632, 4.358, 13.892], [0.334, 2.982, 13.932], [-5.882, 4.59, 13.974], [3.326, 5.069, 13.913], [-2.832, 6.608, 14.015], [-1.801, 3.292, 14.087], [-0.77, 6.568, 14.206], [-3.171, 1.732, 14.172], [-7.579, 3.184, 14.464], [2.764, 3.468, 15.074], [-1.32, 4.914, 15.3], [2.382, 5.635, 15.506], [-1.742, 7.088, 15.727], [1.162, 2.118, 15.714], [-2.944, 3.578, 15.73], [-5.154, 3.675, 15.67], [-1.089, 2.318, 15.79], [4.6, 5.573, 15.491], [0.588, 6.883, 15.642], [-3.363, 5.674, 16.284], [0.794, 4.275, 16.18], [-7.641, 3.233, 16.84], [-3.584, 1.792, 16.664], [0.103, 2.573, 17.418], [-3.982, 3.946, 17.384], [-2.795, 7.448, 17.365], [1.287, 5.986, 17.341], [-0.957, 6.188, 17.423], [3.144, 4.768, 17.297], [2.292, 2.453, 17.407], [-1.798, 3.862, 17.48], [-5.576, 2.506, 17.899], [-1.588, 1.123, 17.923], [-3.49, 5.712, 18.613], [0.553, 4.334, 18.534], [4.214, 5.01, 19.11], [0.156, 6.474, 19.086], [-5.129, 4.286, 19.082], [-1.092, 2.882, 19.128], [-3.284, 2.991, 19.079], [0.783, 1.618, 19.081], [-1.702, 7.694, 19.142], [2.427, 6.264, 19.032], [-1.445, 5.013, 19.778], [2.562, 3.628, 19.706], [-5.809, 2.578, 20.235], [-1.724, 1.187, 20.254]]}}, {"contact_face": "(110)", "contact_strains_percent": [6.5, 1.7], "area_angstrom2": 63.6, "formula": "B34Ni69O63Zn63", "electron_barrier_eV": -0.03, "hole_barrier_eV": 2.53, "interface_energy_J_per_m2": 1.93, "rough_electron_barrier_at_the_opposite_face_eV": 0.07, "k_mesh": [4, 4, 1], "largest_force_eV_per_angstrom": 0.058, "relaxation_settled": true, "thickest_mixed_layer_angstrom": 0.0, "contact_atoms": 103, "contact_atoms_over_3.6_angstrom_from_the_semiconductors": 72, "structure_from_the_learned_potential": {"lattice_angstrom": [[6.478, 5.61, 0.0], [-8.097, 2.805, 0.0], [-0.712, 2.03, 38.541]], "species": ["Ni", "Ni", "Ni", "Ni", "B", "B", "B", "B", "B", "B", "B", "B", "Ni", "Ni", "Ni", "Ni", "Ni", "Ni", "Ni", "Ni", "Ni", "Ni", "B", "Zn", "Zn", "Zn", "Zn", "Zn", "O", "O", "O", "O", "O", "O", "O", "Zn", "Zn", "Zn", "Zn", "Zn", "O", "Zn", "O", "O", "O", "O", "O", "O", "Zn", "Zn", "Zn", "Zn", "Zn", "Zn", "Zn", "Zn", "Zn", "Zn", "O", "O", "O", "O", "O", "O", "O", "Zn", "Zn", "Zn", "Zn", "Zn", "Zn", "Zn", "O", "O", "O", "O", "O", "O", "O", "Zn", "Zn", "Zn", "Zn", "Zn", "Zn", "Zn", "O", "O", "O", "O", "O", "O", "O", "Zn", "Zn", "Zn", "Zn", "Zn", "Zn", "Zn", "O", "O", "O", "O", "O", "O", "O", "Zn", "Zn", "Zn", "Zn", "Zn", "Zn", "Zn", "O", "O", "O", "O", "O", "O", "O", "Zn", "Zn", "Zn", "Zn", "Zn", "Zn", "Zn", "O", "O", "O", "O", "O", "O", "O", "Zn", "Zn", "Zn", "Zn", "Zn", "Zn", "Zn", "O", "O", "O", "O", "O", "O", "O", "B", "Ni", "Ni", "Ni", "Ni", "Ni", "Ni", "Ni", "Ni", "Ni", "Ni", "Ni", "B", "B", "B", "B", "B", "B", "B", "B", "Ni", "Ni", "Ni", "Ni", "Ni", "Ni", "Ni", "Ni", "Ni", "Ni", "Ni", "Ni", "Ni", "Ni", "Ni", "Ni", "B", "B", "B", "B", "B", "B", "B", "B", "Ni", "Ni", "Ni", "Ni", "Ni", "Ni", "Ni", "Ni", "Ni", "Ni", "Ni", "Ni", "Ni", "Ni", "Ni", "Ni", "B", "B", "B", "B", "B", "B", "B", "B", "Ni", "Ni", "Ni", "Ni", "Ni", "Ni", "Ni", "Ni", "Ni", "Ni", "Ni", "Ni"], "cartesian_positions_angstrom": [[2.45, 2.997, -14.689], [-1.583, 4.366, -14.75], [-4.982, 1.852, -14.666], [-0.727, 0.262, -14.616], [2.083, 5.34, -14.231], [0.377, 3.677, -14.204], [-1.945, 6.766, -14.101], [-3.616, 5.315, -14.203], [-6.904, 2.406, -14.122], [-2.838, 0.983, -14.111], [-1.227, 2.303, -14.092], [-5.435, 3.721, -14.066], [-0.072, 5.941, -13.568], [4.068, 4.488, -13.448], [-3.245, 3.05, -13.324], [0.853, 1.631, -13.332], [1.592, 4.139, -12.745], [-4.757, 4.875, -12.582], [2.29, 6.451, -12.651], [-1.676, 1.181, -12.491], [-2.339, 5.351, -12.723], [-0.782, 3.533, -12.586], [-3.204, 3.984, -11.502], [-8.036, 2.855, -11.048], [-5.124, 2.742, -11.188], [-0.05, 5.558, -11.056], [1.591, 2.713, -10.799], [3.161, 5.552, -10.703], [-1.57, 6.652, -10.206], [-1.61, 0.761, -10.056], [1.53, 6.617, -10.239], [-3.148, 3.641, -10.18], [-6.49, 3.678, -10.116], [0.048, 3.782, -10.024], [3.106, 3.759, -9.93], [-1.415, 2.623, -10.413], [-3.367, 6.232, -10.865], [1.593, 6.583, -8.221], [-6.485, 3.718, -8.141], [0.047, 3.781, -8.04], [-1.619, 2.802, -7.572], [3.212, 3.734, -7.981], [-3.2, 5.63, -7.536], [0.007, 5.655, -7.524], [-4.842, 2.818, -7.543], [3.185, 5.642, -7.507], [0.012, -0.016, -7.494], [1.604, 2.76, -7.457], [-1.619, 0.876, -8.029], [-3.247, 3.77, -8.078], [-1.59, 6.568, -8.222], [-4.857, 2.803, -5.542], [-3.222, 5.616, -5.526], [-1.619, 2.808, -5.543], [-0.0, 5.63, -5.535], [0.007, -0.008, -5.511], [1.613, 2.791, -5.478], [3.221, 5.626, -5.509], [-6.469, 3.726, -4.905], [3.246, 3.745, -4.923], [-3.235, 3.742, -4.933], [-1.618, 6.544, -4.904], [-1.618, 0.944, -4.927], [-0.011, 3.753, -4.924], [1.61, 6.557, -4.908], [-6.478, 3.74, -2.929], [3.239, 3.74, -2.929], [-3.239, 3.74, -2.929], [-1.619, 6.545, -2.929], [-1.619, 0.935, -2.929], [0.0, 3.74, -2.929], [1.619, 6.545, -2.929], [-4.858, 2.805, -2.296], [-3.239, 5.61, -2.296], [-1.619, 2.805, -2.296], [0.0, 5.61, -2.296], [0.0, 0.0, -2.296], [1.619, 2.805, -2.296], [3.239, 5.61, -2.296], [-4.858, 2.805, -0.316], [-3.239, 5.61, -0.316], [-1.619, 2.805, -0.316], [0.0, 5.61, -0.316], [0.0, 0.0, -0.316], [1.619, 2.805, -0.316], [3.239, 5.61, -0.316], [-6.478, 3.74, 0.316], [3.239, 3.74, 0.316], [-3.239, 3.74, 0.316], [-1.619, 6.545, 0.316], [-1.619, 0.935, 0.316], [0.0, 3.74, 0.316], [1.619, 6.545, 0.316], [-6.478, 3.74, 2.296], [3.239, 3.74, 2.296], [-3.239, 3.74, 2.296], [-1.619, 6.545, 2.296], [-1.619, 0.935, 2.296], [0.0, 3.74, 2.296], [1.619, 6.545, 2.296], [-4.858, 2.805, 2.929], [-3.239, 5.61, 2.929], [-1.619, 2.805, 2.929], [0.0, 5.61, 2.929], [0.0, 0.0, 2.929], [1.619, 2.805, 2.929], [3.239, 5.61, 2.929], [-4.862, 2.802, 4.895], [-3.246, 5.609, 4.892], [-1.631, 2.792, 4.901], [-0.002, 5.617, 4.903], [0.004, -0.004, 4.893], [1.629, 2.796, 4.901], [3.24, 5.6, 4.891], [-6.479, 3.732, 5.554], [3.242, 3.741, 5.566], [-3.247, 3.743, 5.542], [-1.633, 6.544, 5.545], [-1.618, 0.918, 5.546], [-0.001, 3.735, 5.498], [1.63, 6.545, 5.541], [-0.001, 3.729, 7.451], [-1.6, 0.868, 7.505], [-3.274, 3.766, 7.501], [1.676, 6.547, 7.5], [-1.677, 6.54, 7.506], [-6.488, 3.705, 7.52], [3.262, 3.764, 7.533], [0.002, 5.616, 8.031], [-1.632, 2.784, 8.043], [1.618, 2.806, 8.095], [-4.857, 2.796, 8.192], [-1.606, 8.385, 8.224], [-3.26, 5.598, 8.244], [3.255, 5.617, 8.25], [-1.743, 2.633, 9.942], [-0.043, 5.786, 9.932], [1.711, 2.812, 10.023], [-4.872, 2.794, 10.163], [-1.562, 8.348, 10.236], [-3.286, 5.562, 10.258], [3.278, 5.64, 10.265], [-0.053, 3.764, 10.481], [-6.455, 3.814, 10.731], [1.561, 6.509, 10.753], [-3.194, 3.64, 10.782], [-1.637, 6.472, 10.79], [-1.529, 0.921, 10.81], [3.209, 3.757, 10.825], [-0.397, 3.956, 11.769], [-2.322, 3.372, 12.53], [-1.368, 5.61, 12.554], [1.088, 5.989, 12.571], [1.677, 1.655, 12.583], [-0.853, 1.324, 12.6], [2.666, 4.045, 12.649], [-4.679, 2.714, 12.851], [0.097, 3.699, 13.559], [-0.652, 7.867, 13.631], [3.393, 6.454, 13.646], [-3.929, 5.07, 13.66], [0.449, 1.554, 14.15], [2.042, 2.871, 14.154], [5.363, 5.793, 14.174], [3.854, 4.461, 14.169], [-0.249, 5.84, 14.187], [-1.944, 4.54, 14.195], [1.268, 7.047, 14.24], [-3.397, 3.101, 14.257], [-2.392, 6.607, 14.7], [1.782, 4.993, 14.71], [-1.538, 2.368, 14.736], [-5.632, 3.762, 14.804], [-3.946, 1.869, 15.875], [0.094, 0.434, 15.892], [-0.701, 4.658, 15.877], [3.318, 3.257, 15.879], [0.117, 6.977, 15.932], [4.16, 5.579, 15.924], [-3.123, 4.204, 15.949], [0.895, 2.759, 15.898], [1.711, 5.129, 17.062], [-2.312, 6.502, 17.063], [-1.515, 2.313, 17.074], [-5.55, 3.702, 17.108], [-0.322, 5.799, 17.602], [3.72, 4.403, 17.589], [-3.553, 3.006, 17.611], [0.502, 1.603, 17.599], [1.344, 7.242, 17.603], [5.374, 5.828, 17.598], [-1.898, 4.425, 17.612], [2.127, 3.027, 17.591], [-0.724, 7.929, 18.135], [3.336, 6.523, 18.128], [-3.958, 5.146, 18.144], [0.107, 3.714, 18.13], [0.898, 6.068, 19.29], [4.94, 4.672, 19.288], [-2.334, 3.26, 19.301], [1.711, 1.862, 19.309], [-1.514, 5.579, 19.31], [2.535, 4.179, 19.307], [-4.741, 2.771, 19.327], [-0.7, 1.376, 19.308], [0.094, 3.715, 20.473], [-3.964, 5.128, 20.493], [3.345, 6.526, 20.472], [-0.684, 7.911, 20.475], [-1.963, 4.414, 21.007], [2.13, 3.026, 21.021], [1.318, 7.211, 21.011], [5.385, 5.829, 20.996], [-0.308, 5.81, 20.999], [3.726, 4.411, 21.024], [-3.524, 3.046, 21.019], [0.508, 1.613, 21.002], [-2.342, 6.546, 21.499], [1.714, 5.131, 21.523], [-5.559, 3.706, 21.543], [-1.53, 2.325, 21.557], [-0.727, 4.618, 22.69], [3.326, 3.276, 22.776], [-3.927, 1.854, 22.702], [0.107, 0.452, 22.687], [-3.16, 4.185, 22.755], [0.894, 2.797, 22.687], [0.118, 6.957, 22.715], [4.174, 5.608, 22.692]]}, "structure_relaxed_in_r2scan": {"lattice_angstrom": [[6.478, 5.61, 0.0], [-8.097, 2.805, 0.0], [-0.723, 2.052, 38.525]], "species": ["Ni", "Ni", "Ni", "Ni", "B", "B", "B", "B", "B", "B", "B", "B", "Ni", "Ni", "Ni", "Ni", "Ni", "Ni", "Ni", "Ni", "Ni", "Ni", "B", "Zn", "Zn", "Zn", "Zn", "Zn", "O", "O", "O", "O", "O", "O", "O", "Zn", "Zn", "Zn", "Zn", "Zn", "O", "Zn", "O", "O", "O", "O", "O", "O", "Zn", "Zn", "Zn", "Zn", "Zn", "Zn", "Zn", "Zn", "Zn", "Zn", "O", "O", "O", "O", "O", "O", "O", "Zn", "Zn", "Zn", "Zn", "Zn", "Zn", "Zn", "O", "O", "O", "O", "O", "O", "O", "Zn", "Zn", "Zn", "Zn", "Zn", "Zn", "Zn", "O", "O", "O", "O", "O", "O", "O", "Zn", "Zn", "Zn", "Zn", "Zn", "Zn", "Zn", "O", "O", "O", "O", "O", "O", "O", "Zn", "Zn", "Zn", "Zn", "Zn", "Zn", "Zn", "O", "O", "O", "O", "O", "O", "O", "Zn", "Zn", "Zn", "Zn", "Zn", "Zn", "Zn", "O", "O", "O", "O", "O", "O", "O", "Zn", "Zn", "Zn", "Zn", "Zn", "Zn", "Zn", "O", "O", "O", "O", "O", "O", "O", "B", "Ni", "Ni", "Ni", "Ni", "Ni", "Ni", "Ni", "Ni", "Ni", "Ni", "Ni", "B", "B", "B", "B", "B", "B", "B", "B", "Ni", "Ni", "Ni", "Ni", "Ni", "Ni", "Ni", "Ni", "Ni", "Ni", "Ni", "Ni", "Ni", "Ni", "Ni", "Ni", "B", "B", "B", "B", "B", "B", "B", "B", "Ni", "Ni", "Ni", "Ni", "Ni", "Ni", "Ni", "Ni", "Ni", "Ni", "Ni", "Ni", "Ni", "Ni", "Ni", "Ni", "B", "B", "B", "B", "B", "B", "B", "B", "Ni", "Ni", "Ni", "Ni", "Ni", "Ni", "Ni", "Ni", "Ni", "Ni", "Ni", "Ni"], "cartesian_positions_angstrom": [[2.455, 3.015, -14.711], [-1.604, 4.371, -14.785], [-4.959, 1.823, -14.68], [-0.721, 0.252, -14.648], [2.136, 5.276, -14.239], [0.368, 3.669, -14.237], [-1.92, 6.78, -14.095], [-3.67, 5.246, -14.22], [-6.896, 2.4, -14.146], [-2.839, 0.961, -14.147], [-1.225, 2.305, -14.144], [-5.408, 3.716, -14.096], [-0.073, 5.931, -13.573], [4.086, 4.472, -13.463], [-3.274, 3.06, -13.33], [0.85, 1.632, -13.363], [1.562, 4.132, -12.753], [-4.788, 4.881, -12.577], [2.306, 6.425, -12.674], [-1.674, 1.192, -12.542], [-2.352, 5.341, -12.757], [-0.799, 3.529, -12.639], [-3.191, 3.983, -11.513], [-8.047, 2.879, -11.051], [-5.132, 2.735, -11.219], [-0.063, 5.527, -11.058], [1.592, 2.735, -10.806], [3.152, 5.562, -10.698], [-1.574, 6.66, -10.213], [-1.623, 0.77, -10.031], [1.521, 6.619, -10.246], [-3.131, 3.664, -10.193], [-6.483, 3.683, -10.129], [0.059, 3.773, -9.98], [3.122, 3.764, -9.924], [-1.382, 2.614, -10.503], [-3.368, 6.266, -10.917], [1.59, 6.588, -8.249], [-6.486, 3.721, -8.169], [0.04, 3.781, -8.037], [-1.632, 2.808, -7.542], [3.213, 3.737, -7.993], [-3.196, 5.629, -7.528], [0.005, 5.666, -7.511], [-4.838, 2.824, -7.543], [3.178, 5.648, -7.493], [0.013, -0.015, -7.482], [1.607, 2.756, -7.44], [-1.62, 0.886, -8.044], [-3.244, 3.777, -8.122], [-1.591, 6.574, -8.25], [-4.855, 2.807, -5.56], [-3.22, 5.616, -5.54], [-1.624, 2.811, -5.544], [0.0, 5.635, -5.542], [0.007, -0.007, -5.519], [1.615, 2.79, -5.48], [3.219, 5.629, -5.516], [-6.469, 3.724, -4.892], [3.249, 3.746, -4.911], [-3.241, 3.745, -4.914], [-1.619, 6.544, -4.892], [-1.619, 0.942, -4.911], [-0.009, 3.755, -4.91], [1.611, 6.562, -4.895], [-6.478, 3.74, -2.929], [3.239, 3.74, -2.929], [-3.239, 3.74, -2.929], [-1.619, 6.545, -2.929], [-1.619, 0.935, -2.929], [0.0, 3.74, -2.929], [1.619, 6.545, -2.929], [-4.858, 2.805, -2.296], [-3.239, 5.61, -2.296], [-1.619, 2.805, -2.296], [0.0, 5.61, -2.296], [0.0, 0.0, -2.296], [1.619, 2.805, -2.296], [3.239, 5.61, -2.296], [-4.858, 2.805, -0.316], [-3.239, 5.61, -0.316], [-1.619, 2.805, -0.316], [0.0, 5.61, -0.316], [0.0, 0.0, -0.316], [1.619, 2.805, -0.316], [3.239, 5.61, -0.316], [-6.478, 3.74, 0.316], [3.239, 3.74, 0.316], [-3.239, 3.74, 0.316], [-1.619, 6.545, 0.316], [-1.619, 0.935, 0.316], [0.0, 3.74, 0.316], [1.619, 6.545, 0.316], [-6.478, 3.74, 2.296], [3.239, 3.74, 2.296], [-3.239, 3.74, 2.296], [-1.619, 6.545, 2.296], [-1.619, 0.935, 2.296], [0.0, 3.74, 2.296], [1.619, 6.545, 2.296], [-4.858, 2.805, 2.929], [-3.239, 5.61, 2.929], [-1.619, 2.805, 2.929], [0.0, 5.61, 2.929], [0.0, 0.0, 2.929], [1.619, 2.805, 2.929], [3.239, 5.61, 2.929], [-4.864, 2.803, 4.904], [-3.246, 5.61, 4.901], [-1.634, 2.792, 4.91], [-0.001, 5.62, 4.912], [0.006, -0.003, 4.902], [1.632, 2.794, 4.91], [3.24, 5.6, 4.9], [-6.479, 3.731, 5.559], [3.241, 3.741, 5.562], [-3.25, 3.744, 5.538], [-1.633, 6.545, 5.539], [-1.618, 0.917, 5.54], [-0.001, 3.734, 5.485], [1.632, 6.545, 5.537], [-0.0, 3.729, 7.445], [-1.598, 0.864, 7.513], [-3.279, 3.762, 7.513], [1.678, 6.552, 7.512], [-1.681, 6.546, 7.514], [-6.484, 3.706, 7.543], [3.256, 3.764, 7.544], [-0.001, 5.616, 8.007], [-1.628, 2.782, 8.022], [1.612, 2.81, 8.1], [-4.858, 2.793, 8.2], [-1.606, 8.387, 8.225], [-3.263, 5.597, 8.226], [3.256, 5.616, 8.239], [-1.737, 2.642, 9.93], [-0.046, 5.781, 9.915], [1.691, 2.822, 10.04], [-4.868, 2.784, 10.203], [-1.566, 8.35, 10.264], [-3.294, 5.563, 10.262], [3.286, 5.648, 10.281], [-0.078, 3.778, 10.481], [-6.451, 3.818, 10.727], [1.556, 6.488, 10.722], [-3.188, 3.646, 10.742], [-1.642, 6.466, 10.757], [-1.528, 0.937, 10.796], [3.203, 3.763, 10.814], [-0.412, 3.98, 11.778], [-2.333, 3.397, 12.546], [-1.372, 5.632, 12.566], [1.067, 6.013, 12.586], [1.684, 1.646, 12.591], [-0.824, 1.301, 12.639], [2.69, 4.024, 12.674], [-4.658, 2.695, 12.902], [0.116, 3.682, 13.547], [-0.645, 7.867, 13.647], [3.397, 6.448, 13.659], [-3.924, 5.071, 13.681], [0.468, 1.568, 14.182], [2.036, 2.86, 14.176], [5.358, 5.794, 14.218], [3.865, 4.472, 14.202], [-0.249, 5.821, 14.207], [-1.919, 4.536, 14.21], [1.254, 7.035, 14.276], [-3.386, 3.114, 14.291], [-2.382, 6.605, 14.708], [1.787, 4.98, 14.7], [-1.534, 2.378, 14.732], [-5.636, 3.762, 14.805], [-3.943, 1.852, 15.869], [0.097, 0.44, 15.903], [-0.694, 4.65, 15.872], [3.322, 3.26, 15.89], [0.102, 6.972, 15.937], [4.162, 5.583, 15.931], [-3.122, 4.201, 15.959], [0.889, 2.771, 15.896], [1.717, 5.13, 17.055], [-2.313, 6.506, 17.063], [-1.517, 2.313, 17.074], [-5.559, 3.716, 17.097], [-0.31, 5.802, 17.605], [3.733, 4.413, 17.599], [-3.553, 2.998, 17.609], [0.509, 1.615, 17.601], [1.345, 7.238, 17.597], [5.367, 5.818, 17.603], [-1.899, 4.424, 17.612], [2.123, 3.022, 17.592], [-0.714, 7.926, 18.126], [3.334, 6.528, 18.125], [-3.956, 5.14, 18.133], [0.1, 3.727, 18.118], [0.908, 6.07, 19.282], [4.946, 4.659, 19.283], [-2.336, 3.259, 19.296], [1.708, 1.864, 19.303], [-1.505, 5.574, 19.297], [2.534, 4.178, 19.291], [-4.754, 2.784, 19.306], [-0.707, 1.375, 19.289], [0.098, 3.717, 20.462], [-3.96, 5.123, 20.484], [3.346, 6.52, 20.463], [-0.698, 7.925, 20.47], [-1.961, 4.41, 20.989], [2.128, 3.028, 20.999], [1.314, 7.222, 20.991], [5.367, 5.828, 20.983], [-0.288, 5.831, 20.983], [3.735, 4.423, 21.002], [-3.542, 3.03, 20.988], [0.495, 1.611, 20.98], [-2.333, 6.534, 21.464], [1.718, 5.125, 21.497], [-5.568, 3.713, 21.525], [-1.525, 2.32, 21.524], [-0.732, 4.629, 22.656], [3.319, 3.258, 22.734], [-3.918, 1.848, 22.674], [0.095, 0.464, 22.673], [-3.17, 4.182, 22.727], [0.892, 2.797, 22.668], [0.116, 6.975, 22.71], [4.174, 5.597, 22.699]]}}], "notes_on_the_results": {"notes": ["at electron barriers under 0.37 eV the Fermi level is inside r²SCAN's own conduction band, whose electrons may hold the barrier up", "the search could add or remove atoms at the chemical potentials given, as if from a reservoir, and the interface energy includes what that gained; had the two crystals been their only source, with pure elements left over, the same cells would give 1.86 J/m², or less if those elements reacted in turn"]}, "run_times": ["structure search with the learned potential PET-MAD, 3 runs (193 to 229 atoms): 864 to 1,590 s each on 16 vCPUs (AMD EPYC).", "r²SCAN relaxation in our DFT code, 3 runs (193 to 229 atoms): 256 to 349 s each on 16 vCPUs (AMD EPYC, Intel Xeon).", "r²SCAN single point in our DFT code (193 atoms): 1,282 s on 16 vCPUs (AMD EPYC).", "r²SCAN single point in our DFT code (210 atoms): 404 s on 16 vCPUs (AMD EPYC).", "r²SCAN single point in our DFT code (229 atoms): 446 s on 60 vCPUs (Intel Xeon)."]}